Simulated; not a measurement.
{"formula": "C16H14CuI2N2O5", "space_group": "P-1", "property": "magnetic ground state among collinear orders", "method": {"name": "r²SCAN+rVV10", "program": "dft", "known_error": "On insulators without a U in our tests, it told rightly whether a magnet has a net moment or is an antiferromagnet in 124 of 135, missed measured ordered moments by 0.4 μB on average, and gave an order to 9 of 22 that really have none. Its competing phases and elements may have used any of our builds. Put on one zero, their energies agreed within 0.13 meV per atom in nine of ten, but about one magnetic run in fifty ended in another state."}, "notes": ["The moments are spins alone, and a site's is that within a sphere whose radius is about 0.4 of its atom's shortest bond.", "A label such as N1 counts that element's sites, in the structure's order.", "The values with spin–orbit coupling rest on a further run, with no atom moved and the spins started along c. All the others leave it out.", "r²SCAN binds monovalent Cu in oxides too weakly against divalent Cu and the metal, by about 0.1 eV for each Cu atom in our test against measurement. So it makes Cu₂O unstable against CuO and Cu, though the real one is stable. r²SCAN binds monovalent Cu in halides too weakly against divalent Cu and the metal, by 0.3 to 0.5 eV for each Cu atom in our tests against measurement. So it makes the real CuCl, CuBr and CuI unstable, and halides with less Cu too stable.", "Without a U, the gap in r²SCAN+rVV10 of a compound with moments on an open d shell can be several times too narrow."], "caution": "Some of these results are doubtful; see the notes after them.", "structure": {"cell": {"a": 9.194, "b": 10.537, "c": 11.034, "alpha": 66.42, "beta": 67.1, "gamma": 72.82}, "sites": [["N", "2i", 0.1037, 0.1767, 0.0152], ["N", "2i", 0.3972, 0.1464, 0.8463], ["H", "2i", 0.0781, 0.4097, 0.4451], ["H", "2i", 0.1045, 0.1398, 0.7155], ["H", "2i", 0.0998, 0.6953, 0.9072], ["H", "2i", 0.1186, 0.4478, 0.0745], ["H", "2i", 0.1474, 0.6985, 0.1981], ["H", "2i", 0.1743, 0.3746, 0.2815], ["H", "2i", 0.2412, 0.8912, 0.7332], ["H", "2i", 0.2415, 0.9966, 0.3208], ["H", "2i", 0.2818, 0.4858, 0.9582], ["H", "2i", 0.3288, 0.4553, 0.4237], ["H", "2i", 0.3485, 0.2176, 0.1613], ["H", "2i", 0.42, 0.669, 0.0314], ["H", "2i", 0.4124, 0.7656, 0.3078], ["H", "2i", 0.477, 0.395, 0.5061], ["Cu", "2i", 0.2391, 0.3184, 0.8716], ["C", "2i", 0.0466, 0.4737, 0.7096], ["C", "2i", 0.0423, 0.8029, 0.8985], ["C", "2i", 0.0456, 0.0511, 0.7897], ["C", "2i", 0.0614, 0.4006, 0.3567], ["C", "2i", 0.1109, 0.9247, 0.121], ["C", "2i", 0.121, 0.9149, 0.7997], ["C", "2i", 0.1798, 0.0433, 0.0247], ["C", "2i", 0.2021, 0.7886, 0.1224], ["C", "2i", 0.3374, 0.027, 0.9318], ["C", "2i", 0.3521, 0.7726, 0.0314], ["C", "2i", 0.3614, 0.9933, 0.2479], ["C", "2i", 0.424, 0.892, 0.9333], ["C", "2i", 0.4205, 0.1156, 0.1612], ["C", "2i", 0.4316, 0.5431, 0.7198], ["C", "2i", 0.4486, 0.3949, 0.4193], ["C", "2i", 0.4559, 0.8636, 0.2417], ["O", "2i", 0.0554, 0.4686, 0.8251], ["O", "2i", 0.1176, 0.3835, 0.652], ["O", "2i", 0.2263, 0.4062, 0.0281], ["O", "2i", 0.3939, 0.4338, 0.7236], ["O", "2i", 0.3857, 0.593, 0.8156], ["I", "2i", 0.0539, 0.7815, 0.5579], ["I", "2i", 0.4278, 0.1833, 0.4598]], "relaxed_in": "r²SCAN+rVV10", "starting_structure": "a measured one from the Crystallography Open Database"}, "values": {"magnetic_order": "ferromagnetic", "kind_of_order_is_decided_in_this_method": false, "net_moment_μB_per_formula_unit": 1.0, "magnetisation_T": 0.026, "site_moments_μB": {"N1": 0.06, "N2": 0.05, "Cu": 0.67, "O1": 0.04, "O4": 0.06}, "with_spin_orbit": {"sizes_of_spin_moments_μB": {"Cu": 0.67}, "net_spin_moment_μB_per_formula_unit": 1.0}, "without_it_on_the_same_k_points": {"sizes_of_spin_moments_μB": {"Cu": 0.67}, "net_spin_moment_μB_per_formula_unit": 1.0}, "list_of_orders": [{"order": "spins opposed in all of the Cu–Cu pairs at 5.57 Å, all at 7.75 Å and none at 8.06 Å", "energy_meV_per_magnetic_atom": -0.1}, {"order": "spins opposed in all of the Cu–Cu pairs at 5.57 Å, all at 7.75 Å and all at 8.06 Å", "energy_meV_per_magnetic_atom": -0.1}, {"order": "spins opposed in all of the Cu–Cu pairs at 5.57 Å, none at 7.75 Å and all at 8.06 Å", "energy_meV_per_magnetic_atom": -0.1}, {"order": "spins opposed in all of the Cu–Cu pairs at 5.57 Å, none at 7.75 Å and none at 8.06 Å", "energy_meV_per_magnetic_atom": -0.1}, {"order": "parallel spins", "energy_meV_per_magnetic_atom": 0}]}, "ground_state": {"method": "r²SCAN+rVV10", "program": "dft", "energy_above_hull_meV_per_atom": 229}, "notes_on_the_results": {"notes": ["By their coarse meshes of k-points, the list's energies can be several meV off.", "The lowest orders that were compared lie within 1 meV per magnetic atom of each other, so in this method the crystal would order only below about 10 K, if at all, unless other pairs of spins couple more strongly.", "Its volume ends 5% smaller than in the measured structure from which it began. The calculation leaves out thermal and zero-point expansion.", "The magnetic order is undecided, since the lowest states are too close to rank with confidence. One of them has opposed spins and no net moment, and the values are for another.", "No state is clearly lower than this one, of those found from 17 collinear starts. The list's distances and energies, per Cu, are from rougher runs with fewer k-points, on the structure relaxed from parallel spins. With the two compared states relaxed and with the full k-points, the lowest of them lies 0.1 meV per Cu below this state, which is too little to count. The list leaves out further states, from 0.0 up."]}}